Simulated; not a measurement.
{"fragment": "CH3N(C)CH2CO", "formula": "C4H5NO", "face": "Ni(111)", "about": "Part of a network of reactions for the thermal atomic layer deposition of Ni on itself. The slab was cut from the crystal at rev-vdW-DF2's lattice (a = 3.497 Å), and is 6.1 Å thick, with its lowest 50% of atoms held. It's a magnet in rev-vdW-DF2, with up to 0.7 μB on an atom, and the learned potentials that proposed its structures take no spin. In rev-vdW-DF2's tests of this slab with Cl, CO and an adatom, a finer k-mesh than the energies' moved an energy of adsorption by up to 0.01 eV (0.8%), a wider cell (where the site was the same) by 0.007 eV (0.4%), and more held layers by 0.01 eV (0.6%), where the percentages are of those energies' mean size. r²SCAN+rVV10 makes the clean slab a stronger magnet than rev-vdW-DF2 does (0.81 μB an atom against 0.65), and can stand apart on it: counted from CH₄ and H₂, it puts a C atom 0.48 eV higher, against at most 0.13 on the pure metals without spin.", "method": "Plane-wave PAW DFT. rev-vdW-DF2 made the structures and vibrations, from starts that learned potentials proposed, and r²SCAN+rVV10, optB88-vdW and RPBE are single points on those structures. optB88-vdW is close kin to rev-vdW-DF2, so their agreement shows little, and RPBE has no dispersion, so it binds large fragments too weakly. A star marks what is adsorbed. Each fragment is alone in its cell on a clean face, where a film that grows is crowded and rough. Energies are electronic, with no zero-point energy unless they say so. The slab is Ni64, with its lowest 32 atoms held, in a cell of 0.85 nm² by 22.5 Å, with a dipole correction. Its k-mesh is 2×2 shifted for structures and 3×3 shifted for energies, which are extrapolated from a Gaussian smearing of 0.2 eV. Each energy had a search for lower electronic states. rev-vdW-DF2's also tested for a magnet, and the other methods have spin only where it found one. Free molecules and solids were relaxed in rev-vdW-DF2 too, in cells and meshes of their own, and each method has one cutoff for them and the slab. Atoms count as bonded within 1.22 times the sum of their covalent radii plus 0.1 Å, and hollows of different stacking aren't told apart. Wavenumbers are with the slab held still, so by the reduced mass the stretch of a bond to one of its atoms is too low, by up to about half where that atom is much the lighter.", "search": "The learned potential PET-MAD relaxed 112 starts, which were made by docking it at random sites. It then tried 96 changes to the lowest. Another learned potential relaxed 144 more starts. DFT relaxed 5 of the proposed structures.", "known_errors": ["Against 9 binding energies of H, O and small molecules on Ru, Rh and Ir, derived from measurements, the mean absolute error was 0.33 eV (29% of the mean size) in rev-vdW-DF2, 0.49 (43%) in r²SCAN+rVV10, 0.33 (29%) in optB88-vdW and 0.29 (25%) in RPBE. In rev-vdW-DF2, all of them were too strong. RPBE's error is mostly that of NH₃ and two alkanes, which it binds too weakly or not at all. In rev-vdW-DF2, 7 differences between them of over 0.2 eV (0.61 on average) were 25% off, and 100% had the right sign. So rev-vdW-DF2 missed our pass mark (0.2 eV and 25%, with differences under 50% off and 85% right in sign). Trends between faces are barely tested. No measured case had a halogen, a precursor or a large ligand, or was on Mo or a compound.", "A random 75 early fragments were searched again, about three times as hard and from another seed. In rev-vdW-DF2 that found a state over 0.1 eV lower (3% of a mean formation energy) in 6 of them, by at most 0.8 eV. The larger ones among them had had about 50 to 65 starts on PET-MAD, where later ones have 112."], "first_starts_that_became_something_else_on_PET-MAD": {"cyclo[CCH2N(CH3)CO]*": 4, "CH3NC* + CH2CO*": 1, "cyclo[C(O)CH2N(CH3)C]*": 1}, "formation_energy_eV": {"reaction": "4 CH4(g) + NH3(g) + H2O(g) → CH3N(C)CH2CO* + 8 H2(g)", "rev-vdW-DF2": 4.48, "r²SCAN+rVV10": 5.18, "optB88-vdW": 4.45, "RPBE": 6.57, "range": "2.12 eV, 41% of their mean size (0.73 eV without RPBE)", "signs": "agree"}, "in_rev-vdW-DF2": {"bonded": "C to 3 Ni; C to 2 Ni; O to 1 Ni", "bonds_to_the_slab_Å": {"C1–Ni(s)": [1.8, 1.88, 1.91], "C10–Ni(s)": [1.97, 2.02], "O11–Ni(s)": [1.95]}, "own_bonds_Å": {"C1–N2": 1.34, "N2–C3": 1.46, "N2–C7": 1.46, "C7–C10": 1.53, "C10–O11": 1.28}, "bader_charge_e": -0.62, "bader_charges_e": {"C1": 0.12, "N2": -1.11, "C3": 0.34, "C7": 0.34, "C10": 0.53, "O11": -1.03}, "work_function_eV": {"clean": 5.33, "with_it": 4.12}, "d_band_centre_of_the_bonded_atoms_when_clean_eV": -1.46, "moment_of_the_cell_μB": {"clean": 41.45, "with_it": 39.0}, "largest_move_of_a_slab_atom_Å": 0.2, "wavenumbers_cm-1": "81 116 134 142 151 224 240 287 315 355 400 467 565 659 875 917 983 1070 1085 1157 1183 1234 1317 1370 1398 1424 1426 1486 2899 2919 2945 2985 3040", "poses_and_their_eV_above_it_on_the_structures_mesh": [["C to 3 Ni; C to 2 Ni; O to 1 Ni", 0.0], ["C to 3 Ni; C to 2 Ni; O to 1 Ni", 0.03], ["C to 3 Ni; C to 2 Ni; O to 1 Ni", 0.05]], "structure_Å": "C1 0.00 0.00 1.23; N2 -0.43 0.00 2.50; C3 -0.33 -1.15 3.39; H4 0.39 -1.86 2.96; H5 -1.31 -1.65 3.48; H6 0.01 -0.83 4.38; C7 -1.27 1.13 2.88; H8 -2.26 0.78 3.21; H9 -0.80 1.69 3.71; C10 -1.39 2.06 1.67; O11 -1.43 3.31 1.95; Ni(s) -1.31 -0.63 -0.01; Ni(s) -0.10 1.56 0.20; Ni(s) 1.23 -0.61 0.07; Ni(s) -2.52 1.58 0.13; Ni(s) -1.29 3.80 0.07"}, "run_times": ["a search for a fragment's poses with the learned potential PET-MAD (75 atoms): 587 s on 16 vCPUs (AMD EPYC).", "relaxations with a learned potential, and not DFT (75 atoms): 22 s on one shared H100.", "rev-vdW-DF2 relaxation of a slab, 6 runs (64 to 75 atoms): 78 to 930 s each on 16 vCPUs (AMD EPYC, Intel Xeon).", "rev-vdW-DF2 single point on a slab, with a search for lower electronic states, 3 runs (64 to 75 atoms): 145 to 291 s each on 16 vCPUs (AMD EPYC, Intel Xeon).", "r²SCAN+rVV10 single point on a slab, with a search for lower electronic states, 2 runs (64 to 75 atoms): 550 to 1,460 s each on 16 vCPUs (Intel Xeon).", "optB88-vdW single point on a slab, with a search for lower electronic states, 2 runs (64 to 75 atoms): 158 to 285 s each on 16 vCPUs (AMD EPYC).", "RPBE single point on a slab, with a search for lower electronic states, 2 runs (64 to 75 atoms): 236 to 316 s each on 16 vCPUs (Intel Xeon).", "rev-vdW-DF2 force constants of an adsorbate by finite differences in the DFT code, 2 runs (75 atoms): 833 to 973 s each on 16 vCPUs (AMD EPYC)."]}